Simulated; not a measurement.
{"formula": "V2RhPd2", "space_group": "I4/mmm", "property": "magnetic moments under pressure", "method": {"name": "r²SCAN, from cells of slightly less and more volume with the shape and atoms relaxed, at 0 K", "program": "dft", "known_error": "In our tests of r²SCAN on three strongly magnetic metals, the net moment's fall with pressure was within 12% of the measured one in two of them, but three times too small in YFe₂, and in 29 crystals whose d ln m/d ln V was 1 or more, another meta-GGA found no magnetic order in half, and typically differed by a factor of two in the rest."}, "caution": "The crystal's structure or ground state is in some doubt; see the notes after the results.", "structure": {"cell": {"a": 2.722, "c": 18.93}, "sites": [["V", "4e", 0, 0, 0.405], ["Rh", "2a", 0, 0, 0], ["Pd", "4e", 0, 0, 0.1945]], "relaxed_in": "r²SCAN", "starting_structure": "a calculated one from the Alexandria database"}, "values": {"log_moment_slope_with_log_volume": 4.76, "hydrostatic_bulk_modulus_GPa": 192}, "ground_state": {"method": "r²SCAN", "program": "dft", "energy_above_hull_meV_per_atom": 24, "magnetic_order": "antiferromagnetic"}, "notes_on_the_results": {"notes": ["With 2% less and more volume (steps of 0.02 in ln V), and the shape and atoms relaxed, in the same magnetic order, the pressure changes by +4.05 and −3.64 GPa, which is a bulk modulus of 192 GPa. Each 1% of volume changes a by 0.35% and c by 0.31%.", "The integral of the spin density's size, which is 0.42 μB per atom, changes by −9.66% when squeezed and by +9.39% when stretched, so d ln m/d ln V is 4.76.", "The remaining notes are on the crystal's structure and ground state.", "Only some starts reach its moments, and DFT often gives such a metal moments that the real one lacks, so this one's may not be real."]}, "run_times": {"this_property": ["r²SCAN relaxation in a fixed cell, 6 runs (10 atoms, 640 k-points, spin-polarised): from 20 s (1 step) to 32 s (4 steps) on 16 vCPUs (AMD EPYC), summing to 2.7 min."]}}